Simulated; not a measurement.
{"formula": "AgVO3", "space_group": "P2_1/m", "property": "spin–orbit splittings at the band edges", "method": {"name": "r²SCAN with spin–orbit coupling", "program": "dft", "known_error": "In our tests on 11 semiconductors with no atom heavier than tellurium, r²SCAN's split-off energies were typically 5% under the measured ones (in Carrier and Wei, arXiv:cond-mat/0403409), while its gaps are usually too narrow, and its spin splittings have had only one test against measurement (Sakano et al., arXiv:1205.3005)."}, "notes": ["The bands, and so the gap, were made self-consistent with spin–orbit coupling, with no atom moved.", "The crystal has an inversion, which with time reversal keeps every level twofold, so no band's spins are split.", "The remaining notes are on the crystal's structure and ground state.", "r²SCAN puts Cu's and Ag's filled d levels too high, so such a compound's gap is typically 0.8 to 1.5 eV too narrow, and can close."], "caution": "The crystal's structure or ground state is in some doubt; see the notes after the results.", "values": {"r²SCAN_gap_without_the_coupling_eV": 1.32, "r²SCAN_gap_with_the_coupling_eV": 1.3, "valence_top_at": "Γ", "conduction_bottom_at": "Γ", "valence_spin_splitting_meV": 0, "valence_spin_splitting_coefficient_α_eV_Å": 0, "conduction_spin_splitting_meV": 0, "conduction_spin_splitting_coefficient_α_eV_Å": 0}, "structure": {"cell": {"a": 5.675, "b": 5.189, "c": 5.692, "beta": 109.29}, "sites": [["Ag", "2e", 0.0707, 0.25, 0.2411], ["V", "2e", 0.4496, 0.25, 0.8898], ["O", "2e", 0.3752, 0.25, 0.5892], ["O", "4f", 0.282, 0.508, 0.9783]], "relaxed_in": "r²SCAN", "starting_structure": "a calculated one from the Alexandria database"}, "ground_state": {"method": "r²SCAN", "program": "dft", "energy_above_hull_meV_per_atom": 58, "magnetic_order": "none"}, "notes_on_the_results": {"notes": ["Without the coupling, neither edge is a threefold level that lies clear of the other bands, so no split-off energy is given.", "The remaining notes are on the crystal's structure and ground state.", "The crystal's relaxation moved far from the starting structure.", "The crystal lies 58 meV per atom above another structure of this formula, one from the Materials Project in space group Cm."]}, "run_times": {"this_property": ["r²SCAN+SOC single point with band energies (10 atoms, 64 k-points, with a search for the band edges over many further k-points): 8 s on 16 vCPUs (AMD EPYC)."]}}